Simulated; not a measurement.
{"formula": "Sc5Co4Pt", "space_group": "P4/mmm", "property": "magnetic moments under pressure", "method": {"name": "r²SCAN, from cells of slightly less and more volume with the shape and atoms relaxed, at 0 K", "program": "dft", "known_error": "In our tests of r²SCAN on three strongly magnetic metals, the net moment's fall with pressure was within 12% of the measured one in two of them, but three times too small in YFe₂, and in 29 crystals whose d ln m/d ln V was 1 or more, another meta-GGA found no magnetic order in half, and typically differed by a factor of two in the rest."}, "notes": ["The values leave out spin–orbit coupling.", "The remaining notes are on the crystal's structure and ground state.", "r²SCAN puts the magnetic metals Cr, Fe and Co too low in energy beside many of their compounds, so one that has been made can seem unstable, most of all where that element is among its competing phases.", "r²SCAN can give a metal moments that are too large, or that the real one lacks, and can choose the wrong order."], "values": {"log_moment_slope_with_log_volume": 1.98, "hydrostatic_bulk_modulus_GPa": 109}, "structure": {"cell": {"a": 3.178, "c": 15.821}, "sites": [["Sc", "1a", 0, 0, 0], ["Sc", "2g", 0, 0, 0.1966], ["Sc", "2g", 0, 0, 0.3929], ["Co", "2h", 0.5, 0.5, 0.0993], ["Co", "2h", 0.5, 0.5, 0.2987], ["Pt", "1d", 0.5, 0.5, 0.5]], "relaxed_in": "r²SCAN", "starting_structure": "a calculated one from the Alexandria database"}, "ground_state": {"method": "r²SCAN", "program": "dft", "energy_above_hull_meV_per_atom": 19, "magnetic_order": "ferromagnetic"}, "notes_on_the_results": {"notes": ["With 2% less and more volume (steps of 0.02 in ln V), and the shape and atoms relaxed, in the same magnetic order, the pressure changes by +2.27 and −2.08 GPa, which is a bulk modulus of 109 GPa. Each 1% of volume changes a by 0.35% and c by 0.31%.", "The integral of the spin density's size, which is 0.89 μB per atom, changes by −3.95% when squeezed and by +3.95% when stretched, so d ln m/d ln V is 1.98. The net moment changes by +0.025 and −0.030 μB per formula unit."]}, "run_times": {"this_property": ["r²SCAN relaxation in a fixed cell, 7 runs (10 atoms, 576 k-points, spin-polarised): from 15 s (1 step) to 36 s (3 steps) on 16 vCPUs (AMD EPYC), summing to 2.5 min."]}}